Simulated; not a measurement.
{"formula": "MgTiPt2", "space_group": "P4/mmm", "property": "electric field gradients and quadrupole couplings", "method": {"name": "r²SCAN", "program": "dft", "known_error": "These runs use the DFT code's usual PAW data, as the ground state did."}, "notes": ["The gradients are for atoms at rest. Vzz is the tensor's principal value of largest size. A coupling is the size of eQVzz/h, for the isotope's tabulated quadrupole moment Q (Stone, IAEA, INDC(NDS)-0833, 2021).", "Spin–orbit coupling is left out, which can move the gradients at and beside Pt. In our tests it moved some heavy elements' by next to nothing, and Bi's in Bi₂Se₃ by over half.", "We haven't compared a gradient at Pt with measurement, so the known error doesn't cover it.", "The gradients are those of the magnetic state, whose order, uneven filling of the orbitals or slight distortion can give a site a gradient or an asymmetry that the structure's symmetry forbids. Where it makes a site's atoms differ, the largest is given. An NQR line leaves out the hyperfine field of that order, which would split it.", "The remaining notes are on the crystal's structure and ground state.", "r²SCAN can give a metal moments that are too large, or that the real one lacks, and can choose the wrong order."], "caution": "Some of these results are doubtful; see the notes after them.", "structure": {"cell": {"a": 2.896, "c": 7.371}, "sites": [["Mg", "1a", 0, 0, 0], ["Ti", "1b", 0, 0, 0.5], ["Pt", "2h", 0.5, 0.5, 0.2545]], "relaxed_in": "r²SCAN", "starting_structure": "a calculated one from the Alexandria database"}, "values": {"sites": {"Mg": {"Vzz_1e21_V_per_m2": -0.06, "asymmetry": 0.0, "isotope": "25Mg", "quadrupole_coupling_size_MHz": 0.3, "highest_NQR_line_MHz": 0.09}, "Ti": {"Vzz_1e21_V_per_m2": 0.1, "asymmetry": 0.0, "isotope": "49Ti", "quadrupole_coupling_size_MHz": 0.585, "highest_NQR_line_MHz": 0.125}, "Pt": {"Vzz_1e21_V_per_m2": 6.92, "asymmetry": 0.0, "Vzz_axis": "along c"}}}, "ground_state": {"method": "r²SCAN", "program": "dft", "energy_above_hull_meV_per_atom": 0, "magnetic_order": "antiferromagnetic", "kind_of_order_is_decided_in_this_method": false}, "notes_on_the_results": {"notes": ["By Löwdin's projections in the DFT code, Pt's d orbitals hold 9.12 electrons, and dxy + dx²−y² − (dxz + dyz)/2 − dz² is −0.07, with z along the axis of Vzz. These counts move charge from anions to cations, so they compare only between sites with like neighbours, and to about 0.03 electron. A positive imbalance makes Vzz more positive, but uneven p orbitals, which aren't counted, often outweigh it.", "The gradient at Pt is what is left of large parts that cancel.", "At Mg and Ti, a coarser mesh of k-points may change the gradient by up to a quarter, or by 0.04 × 10²¹ V/m² where it is small.", "The remaining notes are on the crystal's structure and ground state.", "Learned potentials relaxed some other structures of this formula and put them higher, and DFT didn't calculate them, so one may still be lower.", "The magnetic order is undecided, since the lowest states are too close to rank with confidence."]}, "run_times": {"this_property": ["r²SCAN single point with electric field gradients (8 atoms, 3,136 k-points, spin-polarised): 30 s on 16 vCPUs (Intel Xeon).", "r²SCAN single point with electric field gradients on a coarser k-mesh as a check (8 atoms, 1,452 k-points, spin-polarised): 73 s on 4 vCPUs (Intel Xeon).", "r²SCAN single point (8 atoms, 1,734 k-points, spin-polarised): 30 s on 16 vCPUs (AMD EPYC).", "Together these used 21 vCPU-minutes."]}}